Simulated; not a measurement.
{"formula": "Zn4Ga4Al3", "space_group": "P-1", "property": "plasma frequency and Fermi velocity", "method": {"name": "r²SCAN", "program": "The DFT code and BoltzTraP2 26.3.1", "known_error": "In our tests on 28 metals, its plasma frequencies missed the measured ones by 13% in the median and were mostly too high, most of all in the magnets Fe and FeSn, at 1.7 and 2.6 times the measured."}, "notes": ["BoltzTraP2 interpolated the bands from 13862 irreducible k-points. The sums over the Fermi surface are at 300 K, without spin–orbit coupling. The plasma frequency is Drude's, unscreened. All electrons are taken to have one mean free path λ, which isn't calculated. Correlations that make electrons heavier are left out.", "The remaining notes are on the crystal's structure and ground state.", "The crystal's structure is within 0.1 Å of space group C2/m."], "caution": "The crystal's structure or ground state is in some doubt; see the notes after the results.", "structure": {"cell": {"a": 2.814, "b": 7.348, "c": 9.295, "alpha": 105.74, "beta": 90.15, "gamma": 100.5}, "sites": [["Zn", "2i", 0.3413, 0.657, 0.9288], ["Zn", "2i", 0.4069, 0.8137, 0.4419], ["Ga", "2i", 0.2616, 0.5292, 0.6355], ["Ga", "2i", 0.4618, 0.9197, 0.7306], ["Al", "1a", 0, 0, 0], ["Al", "2i", 0.1307, 0.2722, 0.8155]], "relaxed_in": "r²SCAN", "starting_structure": "a calculated one from the Alexandria database"}, "values": {"plasma_frequency_eV": 8.54, "rms_fermi_velocity_1e5_m_per_s": 12.2, "resistivity_times_mean_free_path_1e-16_ohm_m2": 8.88, "lowest_plasma_frequency_eV": 7.47, "highest_plasma_frequency_eV": 10.17, "resistivity_times_mean_free_path_along_best_axis_1e-16_ohm_m2": 6.65, "resistivity_times_mean_free_path_along_worst_axis_1e-16_ohm_m2": 11.3}, "ground_state": {"method": "r²SCAN", "program": "dft", "energy_above_hull_meV_per_atom": 78, "magnetic_order": "none"}, "notes_on_the_results": {"notes": ["The plasma frequency is 10.17 eV at 8° from [01−1], 7.71 at 7° from a and 7.47 at 9° from [111], with a root mean square of 8.54. On their own k-mesh, these sums have 0.31 states per eV and atom at the Fermi level.", "The resistivity times λ is 6.65 × 10⁻¹⁶ Ω m² at 7° from [11−1], 10.1 at 5° from a and 11.3 at 12° from [111], with a harmonic mean of 8.88.", "The remaining notes are on the crystal's structure and ground state.", "The crystal's relaxation moved far from the starting structure."]}, "run_times": {"this_property": ["r²SCAN single point with band energies, 16 runs (11 atoms, 264 k-points): from 16 s (bands at 320 k-points) to 59 s (bands at 2,311 k-points) on 16 vCPUs (AMD EPYC), summing to 9.3 min.", "BoltzTraP2, band interpolation and Boltzmann transport, 3 runs (11 atoms, 7 bands): from 16 s (235 irreducible k-points) to 26 s (1,762 irreducible k-points) on 4 vCPUs (AMD EPYC), summing to 60 s.", "BoltzTraP2, band interpolation and Boltzmann transport, 2 runs (11 atoms, 7 bands): 72 s (4,832 irreducible k-points) and 8.4 min (13,862 irreducible k-points) on 32 vCPUs.", "Together these used 7.7 vCPU-hours."]}}